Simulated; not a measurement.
{"formula": "MgTiCo4", "space_group": "F-43m", "property": "orbital make-up of the electronic states", "method": {"name": "r²SCAN, with Löwdin's projections of the states", "program": "our DFT code", "known_error": "In our tests on 61 crystals, our DFT code and VASP agreed within 0.05 eV on a centre and 1 point on a share nine times in ten, but another choice of orbitals often changes a share by 10 to 60% of itself, and typically moves a centre by 0.1 eV, or by 0.3 for an early metal's d and 0.7 for a metal's p."}, "notes": ["Our DFT code projects the states on free atoms' orbitals, made orthogonal by Löwdin's method, and our own script averages over energy, so counts and shares are approximate.", "A shell's centre is the mean energy of the middle 80% of its filled states, over all its element's atoms, and its marks are the means around their 10% and 90% points. Its count includes its share of the bonds, so a formally empty shell has one too.", "Energies are from the Fermi level, and states are counted down to −12 eV, or −17 for Ti 3d. A shell may have gaps between its marks, so its centre is a mean and needn't be a level. Weight in a distant band can pull a mark far out, and the centre too.", "Densities of states are of both spins, and are converged to about 5%, except beside narrow peaks and in dips. Those at the Fermi level are averaged over about 0.1 eV, so beside a steep edge they take in its tail.", "The rest of the states lies in shells that aren't named, such as most elements' outer s, or in no orbital, as between the atoms. Most metals' empty p shells aren't projected on, so their neighbours' counts and shares take in part of that weight.", "The remaining notes are on the crystal's structure and ground state.", "r²SCAN puts the magnetic metals Cr, Fe and Co too low in energy beside many of their compounds, so one that has been made can seem unstable, most of all where that element is among its competing phases.", "r²SCAN can give a metal moments that are too large, or that the real one lacks, and can choose the wrong order."], "structure": {"cell": {"a": 6.738}, "sites": [["Mg", "4a", 0, 0, 0], ["Ti", "4c", 0.25, 0.25, 0.25], ["Co", "16e", 0.6246, 0.6246, 0.6246]], "relaxed_in": "r²SCAN", "starting_structure": "a calculated one from the Alexandria database"}, "values": {"filled_shells": {"Ti 3d": {"electrons_per_atom": 3.0, "centre_eV": -2.15, "lower_mark_eV": -4.4, "upper_mark_eV": -0.5}, "Co 3d": {"electrons_per_atom": 7.8, "centre_eV": -2.8, "lower_mark_eV": -4.6, "upper_mark_eV": -1.0}}, "states_at_the_fermi_level_per_eV_per_atom": 1.14, "mean_states_per_eV_per_atom_in_ranges_from_the_fermi_level": {"−1.5 to 0 eV": 0.8, "−0.3 to 0 eV": 0.96, "0 to 0.3 eV": 1.01, "0 to 1.5 eV": 1.29}, "shares_at_the_fermi_level_percent": {"Co 3d": 75, "Ti 3d": 13, "the rest": 12}, "states_at_the_fermi_level_per_eV_per_atom_of_its_element": {"Ti 3d": 0.89, "Co 3d": 1.28}}, "ground_state": {"method": "r²SCAN", "program": "our DFT code", "energy_above_hull_meV_per_atom": 26, "magnetic_order": "ferrimagnetic"}, "notes_on_the_results": {"notes": ["Within 1.5 eV of the Fermi level the density of states, per eV and atom and averaged over about 0.1 eV, is highest (2.36) at +1.40 eV. Within 1.5 eV of the Fermi level it is lowest (0.41) at −0.70 eV."]}, "run_times": {"this_property": ["Our DFT code, r²SCAN single point with density of states (6 atoms, 9×9×9 k-mesh, 17×17×17 k-mesh for the density of states, spin-polarised): 65 s on 4 vCPUs (AMD EPYC)."]}}